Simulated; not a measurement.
{"formula": "ZrVSi2O7", "space_group": "C2", "property": "electronic permittivity and Born charges", "method": {"name": "HSE06 perturbation theory, with the ions held, on the structure from r²SCAN+U (U = 1 eV on V), in its magnetic order", "program": "dft", "known_error": "In our tests of HSE06 on 15 magnetic insulators, beside four in which it gave no value or didn't finish, the electronic permittivity was typically 6% from the measured one, and no crystal's mean error was much over 10%, except in two compounds of Eu, whose values were 20 and 51% too high."}, "notes": ["The indices and the reflectance, at normal incidence, hold well below the gap and above the vibrations, and the polarisability is by Clausius and Mossotti's relation. A single permittivity is a mean over directions, and the single index and the reflectance follow from the mean electronic permittivity. The principal indices are listed lowest first, and the birefringence is their spread.", "Tensors have x along a and y in the plane of a and b, and a Born tensor is that of the atom at its site's listed position, with a row for each direction of the field. An element's sites are numbered in the structure's order.", "The structure's stability wasn't tested in HSE06.", "The remaining notes are on the crystal's structure and ground state.", "In our tests on oxides, the gap in r²SCAN with a U missed measured ones by 0.5 eV on average, and was about as often too wide as too narrow.", "r²SCAN+U can choose the wrong magnetic order, or give one to a crystal that really has none."], "structure": {"cell": {"a": 6.561, "b": 8.528, "c": 4.719, "beta": 102.06}, "sites": [["Zr", "2a", 0, 0, 0], ["V", "2a", 0, 0.3752, 0], ["Si", "4c", 0.222, 0.6867, 0.4086], ["O", "2b", 0, 0.6827, 0.5], ["O", "4c", 0.112, 0.1853, 0.2823], ["O", "4c", 0.227, 0.8448, 0.2134], ["O", "4c", 0.2462, 0.5317, 0.2172]], "relaxed_in": "r²SCAN+U (U = 1 eV on V)", "starting_structure": "a calculated one from the Open Quantum Materials Database"}, "values": {"electronic_permittivity": 3.31, "refractive_index": 1.82, "principal_refractive_indices": [1.776, 1.839, 1.841], "birefringence": 0.065, "reflectance_below_the_gap": 0.084, "electronic_polarisability_Å3_per_formula_unit": 13.4, "electronic_permittivity_tensor": [[3.38, 0, 0.02], [0, 3.39, 0], [0.02, 0, 3.16]], "born_charges_e": [{"site": "Zr", "mean": 5.01, "tensor": [[5.23, 0, 0.17], [0, 5.32, 0], [0.21, 0, 4.46]]}, {"site": "V", "mean": 1.99, "tensor": [[2.43, 0, 0.07], [0, 1.89, 0], [0.05, 0, 1.65]]}, {"site": "Si", "mean": 3.68, "tensor": [[3.68, -0.53, -0.06], [-0.17, 3.42, -0.36], [-0.12, -0.07, 3.93]]}, {"site": "O1", "mean": -1.99, "tensor": [[-3.22, 0, 0.58], [0, -1.24, 0], [0.51, 0, -1.51]]}, {"site": "O2", "mean": -2.09, "tensor": [[-1.59, -0.24, -0.61], [-0.11, -2.04, -0.24], [-0.57, -0.35, -2.64]]}, {"site": "O3", "mean": -2.09, "tensor": [[-1.99, 0.54, -0.15], [0.57, -2.46, 0.95], [-0.12, 0.87, -1.81]]}, {"site": "O4", "mean": -2.0, "tensor": [[-2.32, 0.16, 0.41], [-0.04, -1.91, -0.59], [0.43, -0.6, -1.77]]}]}, "ground_state": {"method": "r²SCAN+U", "program": "dft", "energy_above_hull_meV_per_atom": 53, "magnetic_order": "antiferromagnetic"}, "run_times": {"this_property": ["HSE06 single point (22 atoms, 18 k-points, spin-polarised): 31 s on 16 vCPUs (Intel Xeon).", "HSE06 DFPT permittivity and Born charges with their ground state (22 atoms, 18 k-points, further k-points of its own for the field's response, spin-polarised): 4.8 min on 32 vCPUs (Intel Xeon).", "Together these used 2.7 vCPU-hours."]}}